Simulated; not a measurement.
{"formula": "LaGaOSe2", "space_group": "Pca2_1", "property": "orbital make-up of the electronic states", "method": {"name": "r²SCAN, with Löwdin's projections of the states", "program": "our DFT code", "known_error": "In our tests on 61 crystals, our DFT code and VASP agreed within 0.05 eV on a centre and 1 point on a share nine times in ten, but another choice of orbitals often changes a share by 10 to 60% of itself, and typically moves a centre by 0.1 eV, or by 0.3 for an early metal's d and 0.7 for a metal's p."}, "notes": ["Our DFT code projects the states on free atoms' orbitals, made orthogonal by Löwdin's method, and our own script averages over energy, so counts and shares are approximate.", "A shell's centre is the mean energy of the middle 80% of its filled states, over all its element's atoms, and its marks are the means around their 10% and 90% points. Its count includes its share of the bonds, so a formally empty shell has one too.", "Energies are from the valence-band top, and states are counted down to −12 eV, or −17 for Ga 4s. A shell may have gaps between its marks, so its centre is a mean and needn't be a level. Weight in a distant band can pull a mark far out, and the centre too.", "The shares of the highest filled and the lowest empty state are means over any states that are degenerate with them. Those within 0.3 eV can differ, since a flatter band nearby can outweigh that state.", "The rest of the states lies in shells that aren't named, such as most elements' outer s, or in no orbital, as between the atoms. Most metals' empty p shells aren't projected on, so their neighbours' counts and shares take in part of that weight.", "The d shell of La is wide enough to take in part of the neighbours' states, so its weight in the filled states can be too high.", "The f shell of La is empty in the free atom, so its count is mixed in from other states, and its weight in the filled states depends much on the projection.", "r²SCAN puts the empty f levels of La too low, so their share of the lowest empty states can be too high.", "These states are calculated without spin–orbit coupling, which would split Se 4p.", "The remaining notes are on the crystal's structure and ground state.", "The gap in r²SCAN is typically 20 to 30% too narrow, by our tests."], "caution": "Some of these results are doubtful; see the notes after them.", "values": {"filled_shells": {"La 5d": {"electrons_per_atom": 1.3, "centre_eV": -2.68, "lower_mark_eV": -5.2, "upper_mark_eV": -1.1}, "La 4f": {"electrons_per_atom": 0.2, "centre_eV": -1.88, "lower_mark_eV": -3.1, "upper_mark_eV": -0.7}, "Ga 4s": {"electrons_per_atom": 1.0, "centre_eV": -7.21, "lower_mark_eV": -13.5, "upper_mark_eV": -3.8}, "Ga 4p": {"electrons_per_atom": 1.4, "centre_eV": -3.71, "lower_mark_eV": -10.2, "upper_mark_eV": -1.5}, "O 2p": {"electrons_per_atom": 4.7, "centre_eV": -2.43, "lower_mark_eV": -3.2, "upper_mark_eV": -1.4}, "Se 4p": {"electrons_per_atom": 4.5, "centre_eV": -2.14, "lower_mark_eV": -5.3, "upper_mark_eV": -0.6}}, "shares_within_0.3_eV_of_the_valence_band_top_percent": {"Se 4p": 84, "O 2p": 11, "La 5d": 2, "La 4f": 1, "Ga 4p": 1, "the rest": 2}, "shares_within_0.3_eV_of_the_conduction_band_bottom_percent": {"Se 4p": 31, "Ga 4s": 29, "Ga 4p": 14, "La 5d": 11, "La 4f": 3, "O 2p": 3, "the rest": 9}, "shares_of_the_highest_filled_state_percent": {"Se 4p": 86, "O 2p": 11, "La 5d": 1, "the rest": 2}, "shares_of_the_lowest_empty_state_percent": {"Ga 4s": 28, "Se 4p": 28, "Ga 4p": 14, "La 5d": 12, "O 2p": 5, "La 4f": 1, "the rest": 12}}, "structure": {"cell": {"a": 6, "b": 12.294, "c": 5.978}, "sites": [["La", "4a", 0.0025, 0.0953, 0], ["Ga", "4a", 0.0787, 0.3985, 0.4099], ["O", "4a", 0.2507, 0.9986, 0.7469], ["Se", "4a", 0.0068, 0.7795, 1.0021], ["Se", "4a", 0.0279, 0.4155, 1.0062]], "relaxed_in": "r²SCAN", "starting_structure": "a calculated one from the Materials Project"}, "ground_state": {"method": "r²SCAN", "program": "our DFT code", "energy_above_hull_meV_per_atom": 0, "magnetic_order": "none"}, "notes_on_the_results": {"notes": ["What a shell has below the lowest energy that is counted, as in the 2s bands of N, O and F, is left out, so its count can be short. That limit may run through a band here, so the marks and centres of Ga 4p may depend on it."]}, "run_times": {"this_property": ["Our DFT code, r²SCAN single point with density of states (20 atoms, 75 k-points, 500-point k-mesh for the density of states): 1.7 min on 16 vCPUs (AMD EPYC)."]}}